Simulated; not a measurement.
{"property": "how strain changes a hop's barrier", "host": "bixbyite Y2O3", "formula": "Y2O3", "defect": "S on a site of O paired with a vacancy of O", "symbol": "S_O–v_O", "method": "Plane-wave PAW DFT, in a supercell of 160 sites with one k-point away from Γ, Gaussian smearing of 0.01 eV and no symmetry, at 0 K and without vibrations, dispersion or spin–orbit coupling. The starts are the lowest form and the highest saddle of the lowest path for long-range travel that a search with elastic bands had found in r²SCAN, without strain and with an older build. That path keeps the vacancy within 4.7 Å of the guest. r²SCAN relaxed the atoms to 0.005 eV/Å without strain, and to 0.01 at each strain of the series. The saddle, to twice those forces, came from a minimum-mode search that tested its curvature and order once but not its ends, and was mostly followed by relaxations across that mode and our own Newton steps along it. HSE06 and PBEsol each moved the atoms again, without strain. Each method has its own lattice and elastic constants, and its cutoff's middle is 570 eV in r²SCAN, 510 eV in HSE06 and 510 eV in PBEsol. Each relaxed cell was searched for lower electronic states. A strained one starts from the unstrained structure and magnetic order, so another form may come lower under strain. Dipoles come from the stress less the perfect supercell's, averaged over the defect's own symmetry. Charged formation energies have Kumagai and Oba's correction, with r²SCAN's static permittivity and its slope in the strain. Their dipoles take the band edge's own slope, in place of the program's estimated offset. A barrier is a plain difference of energies.", "known_error": "This kind missed its check against measurements. The main methods missed five measured migration volumes, all small, by 93% of their mean size on average. Only one was in a host with a gap, germanium, where r²SCAN has the right sign but over twice the size. No saddle's anisotropy was checked. A migration volume can depend on the supercell's size, mostly in oxides and Ge. In r²SCAN a larger supercell changed 13 of 77 migration volumes by over 10% and 0.5 Å³, with a median of 19% among those. Ten of them were among the 32 in oxides, and two among the five in Ge.", "definitions": "Strain and stress are positive in tension. The conventional cell's a lies along x and its b in the plane of x and y, and tensors are listed as xx, yy, zz, yz, xz and xy. The elastic dipole is minus the formation energy's slope in the strain, with the atoms' chemical potentials fixed. The relaxation volume is that energy's slope in the pressure, where 1 Å³ is 6.24 meV/GPa. It's the crystal's change of volume at a fixed number of sites. An atom's listed neighbours are only its nearest, and may leave out bonds that are over about a tenth longer. So these volumes and the series leave out the new site that a vacancy's atom may take elsewhere, which its formation volume and enthalpy would include. A charged defect's values depend on where its electrons go, and have the Fermi level tied to the valence band's top unless they name the conduction band. Where a strain splits either edge, dipoles and slopes take its mean. The barrier is the saddle's energy over the lowest form's, which needn't lie beside it, and leaves out the defect's formation. The migration dipole is the saddle's less the mean over the lowest form's orientations, and a positive migration volume means that pressure raises the barrier. Under biaxial strain the crystal is a film on the named plane with a free face, and under uniaxial stress a bar along the named direction with free sides, both by linear elasticity. Slopes are for the printed orientation under each equivalent plane or direction. The series takes at each sign the one that lowers the energy most, as if the defect could turn, and does so for the form and the saddle separately, so it gives the easiest copy of this hop, which needn't be enough for long-range travel. The barrier's slopes hold only while a strain splits the lowest form's orientations by less than kT.", "notes": ["Another saddle on the path lay within 0.15 eV of this one, and could become the highest under strain.", "This charge needn't be the stable one at a given Fermi level."], "host_crystal": {"space_group": "Ia-3", "a_b_c_Å": {"r²SCAN": [10.609, 10.609, 10.609], "HSE06": [10.587, 10.587, 10.587], "PBEsol": [10.544, 10.544, 10.544]}, "volume_per_atom_Å3": {"r²SCAN": 14.93, "HSE06": 14.83, "PBEsol": 14.65}, "bulk_modulus_GPa": {"r²SCAN": 149, "HSE06": 149, "PBEsol": 149}, "elastic_constants_in_r²SCAN_GPa": {"C11": 223, "C12": 112, "C44": 75}, "band_gap_eV": {"r²SCAN": 4.67, "HSE06": 5.69, "PBEsol": 4.12}, "gap_under_pressure_meV_per_GPa": {"r²SCAN": 27.2, "HSE06": 28.9, "PBEsol": 25.6}}, "lowest_form": {"charge": 2, "net_spin_μB": 0, "structure_in_r²SCAN": {"point_group_within_0.1_Å": "2", "in_words": "One S lies between the sites, with 1 Y at 2.51 Å and 4 Y at 2.90 to 2.94 Å. A site of O, which in the perfect crystal has 4 neighbours at a mean 2.28 Å, is empty, with 4 Y at 2.43 to 2.61 Å from its middle. A second has the same distances. The host's other largest moves are Y by 0.47 Å.", "nearest_atoms_Å": ["S 0.28 0.00 0.00", "Y 1.35 -2.69 -0.12", "Y 1.35 2.69 0.12", "Y 1.37 -0.23 2.72", "Y 1.37 0.23 -2.72", "Y -1.49 2.74 -2.38", "Y -1.49 -2.74 2.38", "Y -2.23 0.00 0.00"]}, "Bader_charges_and_volumes_in_r²SCAN": "S -1.43 e and 31.3 Å³; the perfect host's O -1.47 e and 16.2 Å³; the perfect host's Y +2.21 e and 12.9 Å³", "elastic_dipole_eV": {"r²SCAN": [17.1, 7.3, 6.0, 4.9, 0.0, 0.0], "HSE06": [17.1, 7.2, 5.9, 4.8, 0.0, 0.0], "PBEsol": [16.2, 7.0, 5.8, 4.5, 0.0, 0.0]}, "relaxation_volume_Å3": {"r²SCAN": 10.9, "HSE06": 10.9, "PBEsol": 10.4}, "relaxation_volume_with_the_Fermi_level_at_the_conduction_band_Å3": {"r²SCAN": 19.6, "HSE06": 20.1, "PBEsol": 18.6}}, "saddle": {"charge": 2, "net_spin_μB": 0, "structure_in_r²SCAN": {"point_group_within_0.1_Å": "1", "in_words": "One S has 3 Y at 2.51 to 2.65 Å, 1 O at 2.92 Å and 1 Y at 2.97 Å, and lies 0.69 Å from a site of O, which in the perfect crystal has 4 neighbours at a mean 2.28 Å. One O lies between the sites, with 3 Y at 2.17 to 2.28 Å. A site of O, which in the perfect crystal has 4 neighbours at a mean 2.28 Å, is empty, with 1 Y at 2.22 Å, 2 Y at 2.38 to 2.40 Å and 1 Y at 2.55 Å from its middle. A site of O, which in the perfect crystal has 4 neighbours at a mean 2.28 Å, is empty, with 1 Y at 2.21 Å and 3 Y at 2.43 to 2.56 Å from its middle. The host's other largest moves are Y by 0.52 Å and O by 0.30 Å.", "nearest_atoms_Å": ["S 0.97 -1.71 0.36", "O -0.14 0.89 -0.37", "Y -1.32 -0.93 -0.32", "Y 1.99 1.64 -0.02", "Y -0.55 1.77 -2.40", "Y 2.24 -0.77 -2.84", "Y -0.36 1.79 2.94", "Y -3.24 1.84 -0.33", "Y -3.27 -0.74 2.62", "Y 2.36 -3.82 -0.19", "Y 2.32 -1.26 2.60", "O -2.35 0.37 -1.80", "Y -0.49 -3.62 2.12"]}, "Bader_charges_and_volumes_in_r²SCAN": "S -1.38 e and 28.4 Å³; O -1.45 e and 17.2 Å³", "elastic_dipole_eV": {"r²SCAN": [12.7, 17.9, 9.7, 5.1, 6.6, -5.4], "HSE06": [12.3, 17.5, 8.8, 5.8, 6.8, -5.4], "PBEsol": [12.2, 16.9, 9.3, 4.8, 6.2, -5.2]}, "relaxation_volume_Å3": {"r²SCAN": 14.5, "HSE06": 13.8, "PBEsol": 13.8}, "relaxation_volume_with_the_Fermi_level_at_the_conduction_band_Å3": {"r²SCAN": 23.2, "HSE06": 23.1, "PBEsol": 22.0}}, "hop": {"largest_moves_between_its_ends": "O by (2.4, -0.5, -2.5) Å and S by (-0.3, -0.8, 0.9) Å", "barrier_eV": {"r²SCAN": 2.84, "HSE06": 2.86, "PBEsol": 2.66}, "migration_dipole_eV": {"r²SCAN": [2.6, 7.8, -0.4, 5.1, 6.6, -5.4], "HSE06": [2.2, 7.4, -1.3, 5.8, 6.8, -5.4], "PBEsol": [2.6, 7.3, -0.3, 4.8, 6.2, -5.2]}, "migration_volume_Å3": {"r²SCAN": 3.6, "HSE06": 3.0, "PBEsol": 3.5}, "slopes_of_the_barrier": {"meV_per_%_of_biaxial_strain": {"(0 0 1)": {"r²SCAN": -108, "HSE06": -109, "PBEsol": -102}, "(0 1 0)": {"r²SCAN": 56, "HSE06": 63, "PBEsol": 52}, "(1 0 0)": {"r²SCAN": -48, "HSE06": -39, "PBEsol": -44}}, "meV_per_%_of_strain_under_uniaxial_stress": {"[1 1 0]": {"r²SCAN": 22, "HSE06": 21, "PBEsol": 21}, "[1 -1 0]": {"r²SCAN": -109, "HSE06": -108, "PBEsol": -103}, "[1 0 -1]": {"r²SCAN": 101, "HSE06": 106, "PBEsol": 95}, "[1 0 1]": {"r²SCAN": -56, "HSE06": -56, "PBEsol": -54}, "[0 1 -1]": {"r²SCAN": 41, "HSE06": 53, "PBEsol": 40}, "[0 1 1]": {"r²SCAN": -80, "HSE06": -85, "PBEsol": -75}}}, "classical_rates_with_an_assumed_prefactor_of_1e13_per_s": {"at_400_°C": {"log10_of_hops_per_s": {"r²SCAN": -8.3, "HSE06": -8.4, "PBEsol": -6.9}, "factor_at_1_GPa_of_pressure": {"r²SCAN": 0.68, "HSE06": 0.73, "PBEsol": 0.69}, "range_of_the_methods_in_decades": 1.5}}}, "agreement_of_the_methods": "Each of the defect's volumes and slopes has 3 methods. Of the 14 that aren't close to zero, they agree on every sign, and their range is a median 7% of the largest size.", "series_in_r²SCAN": {"hydrostatic_pressure": {"volume_change_%": [-1.5, 0.0, 1.5], "pressure_GPa": [2.31, 0.0, -2.16], "lowest_form": {"mean_distance_from_S_to_its_1_nearest_Y_Å": [2.497, 2.508, 2.519], "mean_distance_from_an_empty_site_of_O_to_its_neighbours_Å": [2.471, 2.487, 2.503]}, "saddle": {"mean_distance_from_S_to_its_3_nearest_Y_Å": [2.568, 2.582, 2.602], "mean_distance_from_an_empty_site_of_O_to_its_neighbours_less_any_that_has_left_its_site_Å": [2.397, 2.412, 2.423]}, "barrier_eV": [2.892, 2.839, 2.795]}, "biaxial_strain_on_(0 0 1)_unless_another_is_named": {"strain_%": [-2.0, -1.0, 0.0, 1.0, 2.0], "stress_GPa": [-4.7, -2.29, 0.0, 2.16, 4.2], "volume_change_per_unit_strain": 0.99, "lowest_form": {"plane": ["(1 0 0)", "(1 0 0)", null, "(0 0 1)", "(0 0 1)"], "mean_distance_from_S_to_its_1_nearest_Y_Å": [2.509, 2.509, 2.508, 2.52, 2.532], "mean_distance_from_an_empty_site_of_O_to_its_neighbours_Å": [2.474, 2.48, 2.487, 2.499, 2.512]}, "saddle": {"plane": ["(0 1 0)", "(0 1 0)", null, "(0 0 1)", "(0 0 1)"], "mean_distance_from_S_to_its_3_nearest_Y_Å": [2.558, 2.565, 2.582, 2.586, 2.592], "mean_distance_from_an_empty_site_of_O_to_its_neighbours_less_any_that_has_left_its_site_Å": [2.391, 2.402, 2.412, 2.417, 2.423]}, "barrier_eV": [3.013, 2.924, 2.839, 2.795, 2.72]}, "uniaxial_stress_along_[1 1 0]_unless_another_is_named": {"strain_%": [-1.0, 0.0, 1.0], "stress_GPa": [-1.81, 0.0, 1.76], "volume_change_per_unit_strain": 0.4, "lowest_form": {"direction": ["[0 1 -1]", null, "[1 1 0]"], "mean_distance_from_S_to_its_1_nearest_Y_Å": [2.51, 2.508, 2.513], "mean_distance_from_an_empty_site_of_O_to_its_neighbours_Å": [2.484, 2.487, 2.492]}, "saddle": {"direction": ["[1 0 -1]", null, "[1 -1 0]"], "mean_distance_from_S_to_its_3_nearest_Y_Å": [2.579, 2.582, 2.591], "mean_distance_from_an_empty_site_of_O_to_its_neighbours_less_any_that_has_left_its_site_Å": [2.409, 2.412, 2.412]}, "barrier_eV": [2.851, 2.839, 2.762]}}, "run_times": ["r²SCAN relaxation and search for lower states of the perfect supercell, in the DFT code (160 atoms): 117 s on 16 vCPUs (AMD EPYC).", "r²SCAN relaxation and search for lower states, in the DFT code (159 atoms): 259 s on 16 vCPUs (Intel Xeon 6975P-C).", "r²SCAN relaxations and searches for lower states under strain of the perfect supercell, in the DFT code, 8 runs (160 atoms): 215 to 550 s each on 16 vCPUs (AMD EPYC).", "r²SCAN relaxations and searches for lower states under strain, in the DFT code (159 atoms): 1,564 s on 16 vCPUs (Intel Xeon 6975P-C).", "r²SCAN saddle search and search for lower states, in the DFT code (159 atoms): 746 s on 16 vCPUs (Intel Xeon 6975P-C).", "r²SCAN saddle searches and searches for lower states under strain, in the DFT code (159 atoms): 2,381 s on 16 vCPUs (Intel Xeon 6975P-C).", "HSE06 relaxation and search for lower states of the perfect supercell, in the DFT code (160 atoms): 39 s on one H200.", "HSE06 relaxation and search for lower states, in the DFT code (159 atoms): 40 s on one H100.", "HSE06 saddle search and search for lower states, in the DFT code (159 atoms): 48 s on one H100.", "PBEsol relaxation and search for lower states of the perfect supercell, in the DFT code (160 atoms): 136 s on 8 vCPUs (AMD EPYC).", "PBEsol relaxation and search for lower states, in the DFT code (159 atoms): 214 s on 8 vCPUs (AMD EPYC 9755).", "PBEsol saddle search and search for lower states, in the DFT code (159 atoms): 234 s on 8 vCPUs (AMD EPYC 9755)."]}